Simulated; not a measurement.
{"material": "amorphous Y₀.₈B₀.₂O₁.₅ on GaN", "family": "amorphous insulators on GaN and silicon carbide", "design": {"channel": "GaN", "host": "Y", "guest": "B", "share": 0.2, "nitrogen": 0}, "what": "one cell of amorphous Y₀.₈B₀.₂O₁.₅", "formula": "Y32B8O60", "method": "Quenched from the melt with the learned potential PET-MAD, which also gave the vibrations, and relaxed with its cell in r²SCAN (our DFT code). The gap with vibrations is from one snapshot, so its difference from the gap at rest is noisy. A gap is at Γ. It passes over one filled level for every 20 anions, and up to as many empty ones that are spread over fewer than ten atoms. The optical permittivity is from r²SCAN in VASP.", "check_against_measurements": {"summary": "Barriers for holes were compared with 18 photoemission values from three groups, mostly of simple oxides on GaN. A change of insulator within one group's values was 0.63 eV off, against 1.03 eV for predicting no change, but among the metal oxides alone it was hardly better than predicting no change. Barriers for electrons failed the same check (1.6 eV off, no better than no change), and oxynitrides, the interface's own dipole and the other properties are unchecked.", "properties": {"barrier for holes": {"bar": "missed, with an error in a change of 0.63 eV, where 0.5 was allowed and predicting no change gives 1.03", "least_change_taken_as_resolved": "0.65 eV"}}, "failed": {"barrier for electrons": "an error in a change of 1.63 eV, against a bar of 0.50 and 1.60 for predicting no change"}}, "known_limit": "Against 12 measured cases on GaN and SiC, ten of this method's conduction edges were within about 0.8 eV, as often high as low. MgO's was about 3 eV too low, and that of an oxide of Al and Ti 1.5 eV too high. So a change in the barrier for electrons between insulators was no better than predicting none.", "caveats": ["By our own rule, a cell is partly crystallised if its cations' strongest Bragg peak is over half a perfect crystal's. Glassy ones have 0.15 to 0.4 of it, and some lie between.", "The hybrid's gaps of these glasses can miss those of real films by about 2 eV either way. Silica's is 9.9 eV against a measured 8.9 (Afanas'ev and Stesmans, 2000), and MgO's barriers on GaN are 2.3 eV for holes and 0.1 for electrons, against a measured 1.2 and 2.8 (Supardan and colleagues, 2019)."], "quench_ps": 13.8, "partly_crystallised": false, "density_g_cm3": 4.598, "optical_permittivity_zz": 3.509, "gap_ev": {"r2scan": 4.237, "hse06": 5.247, "dielectric_dependent_pbe0": 6.297, "dielectric_dependent_pbe0_with_vibrations": 6.154}, "cations": {"B": {"anions_around": 3.125, "median_bond_angstrom": 1.373}, "Y": {"anions_around": 6.375, "median_bond_angstrom": 2.315}}, "largest_force_left_ev_angstrom": 0.05, "structure_from_learned_potential": {"lattice_angstrom": [[11.25, 0.0, 0.0], [0.0, 11.25, 0.0], [0.0, 0.0, 11.25]], "sites_fractional": [["B", 0.0724, 0.2219, 0.0628], ["Y", 0.4528, 0.9686, 0.3263], ["B", 0.2989, 0.4357, 0.1632], ["Y", 0.2326, 0.0046, 0.0531], ["Y", 0.2529, 0.4959, 0.7026], ["O", 0.7882, 0.909, 0.6657], ["O", 0.2763, 0.0028, 0.2528], ["Y", 0.091, 0.4623, 0.0013], ["O", 0.1146, 0.8594, 0.1618], ["O", 0.3435, 0.3214, 0.7316], ["O", 0.1005, 0.1351, 0.1445], ["O", 0.1556, 0.6405, 0.0546], ["O", 0.0525, 0.8434, 0.916], ["Y", 0.8977, 0.2294, 0.871], ["O", 0.0756, 0.9136, 0.6452], ["O", 0.811, 0.8004, 0.1433], ["O", 0.2123, 0.2948, 0.4614], ["O", 0.9793, 0.4418, 0.2993], ["Y", 0.9517, 0.9477, 0.787], ["O", 0.1728, 0.671, 0.3723], ["Y", 0.3124, 0.7514, 0.52], ["O", 0.6454, 0.9968, 0.4227], ["B", 0.4791, 0.2141, 0.1261], ["O", 0.7778, 0.4769, 0.6222], ["Y", 0.3892, 0.3008, 0.538], ["O", 0.5629, 0.1607, 0.1933], ["Y", 0.4878, 0.5666, 0.4048], ["Y", 0.6195, 0.1964, 0.416], ["O", 0.9691, 0.2874, 0.076], ["O", 0.9372, 0.8678, 0.3872], ["O", 0.7216, 0.2553, 0.9999], ["O", 0.6007, 0.3865, 0.8786], ["O", 0.1392, 0.2485, 0.9651], ["Y", 0.6838, 0.056, 0.0604], ["O", 0.8051, 0.0406, 0.8979], ["Y", 0.9492, 0.5284, 0.7005], ["Y", 0.2476, 0.2032, 0.2952], ["Y", 0.6338, 0.7188, 0.1646], ["O", 0.6653, 0.6301, 0.346], ["O", 0.9085, 0.4304, 0.8757], ["Y", 0.0827, 0.9699, 0.3133], ["O", 0.2073, 0.3911, 0.229], ["O", 0.3621, 0.1786, 0.1141], ["O", 0.772, 0.2385, 0.7295], ["O", 0.9056, 0.7374, 0.7034], ["Y", 0.3713, 0.002, 0.7034], ["Y", 0.0716, 0.2133, 0.5781], ["Y", 0.7783, 0.9219, 0.2967], ["O", 0.3805, 0.5954, 0.8421], ["O", 0.691, 0.7248, 0.6982], ["Y", 0.0233, 0.7537, 0.5201], ["O", 0.2934, 0.4208, 0.0382], ["O", 0.328, 0.8195, 0.7322], ["Y", 0.7903, 0.4848, 0.4303], ["O", 0.1174, 0.5493, 0.8342], ["O", 0.5567, 0.1874, 0.6122], ["O", 0.5268, 0.8249, 0.9525], ["O", 0.391, 0.5, 0.2112], ["O", 0.9553, 0.5755, 0.4953], ["Y", 0.5062, 0.7353, 0.7755], ["Y", 0.6426, 0.364, 0.6813], ["Y", 0.2024, 0.7279, 0.8586], ["O", 0.4139, 0.7538, 0.335], ["O", 0.3272, 0.5001, 0.5141], ["O", 0.4224, 0.9222, 0.5155], ["O", 0.5997, 0.9139, 0.1928], ["B", 0.9082, 0.4767, 0.208], ["Y", 0.9082, 0.238, 0.2696], ["Y", 0.2643, 0.7183, 0.2025], ["Y", 0.9867, 0.7509, 0.0762], ["O", 0.646, 0.5849, 0.0278], ["O", 0.7926, 0.282, 0.4155], ["O", 0.8185, 0.0788, 0.2017], ["O", 0.5106, 0.3078, 0.0474], ["O", 0.0029, 0.1313, 0.7462], ["O", 0.0425, 0.1493, 0.3851], ["O", 0.4919, 0.685, 0.5716], ["O", 0.1765, 0.8986, 0.4701], ["O", 0.7961, 0.4272, 0.2099], ["Y", 0.4682, 0.5142, 0.0016], ["B", 0.1554, 0.9646, 0.572], ["B", 0.4324, 0.7905, 0.0165], ["Y", 0.7712, 0.4478, 0.0126], ["O", 0.42, 0.1747, 0.3876], ["O", 0.3039, 0.0647, 0.8797], ["O", 0.5484, 0.9286, 0.719], ["O", 0.2124, 0.07, 0.5933], ["O", 0.937, 0.5467, 0.1108], ["O", 0.3179, 0.8357, 0.0117], ["Y", 0.6014, 0.8507, 0.55], ["B", 0.7935, 0.7858, 0.6917], ["O", 0.5594, 0.165, 0.8958], ["B", 0.6055, 0.2748, 0.9469], ["Y", 0.6717, 0.0756, 0.7462], ["Y", 0.1341, 0.4867, 0.4284], ["Y", 0.3438, 0.2447, 0.9134], ["O", 0.4406, 0.6946, 0.0936], ["O", 0.5648, 0.3955, 0.4786], ["O", 0.0818, 0.4033, 0.6247], ["O", 0.1654, 0.6628, 0.6308]]}, "structure_after_r2scan": {"lattice_angstrom": [[11.491, 0.156, -0.215], [0.156, 11.276, 0.108], [-0.215, 0.108, 10.853]], "sites_fractional": [["B", 0.0679, 0.22, 0.0683], ["Y", 0.4484, 0.9606, 0.3294], ["B", 0.2895, 0.4337, 0.1584], ["Y", 0.2001, 0.9846, 0.0361], ["Y", 0.2512, 0.4891, 0.7052], ["O", 0.7916, 0.9017, 0.6664], ["O", 0.2747, 0.0009, 0.2425], ["Y", 0.084, 0.4604, 0.0062], ["O", 0.1043, 0.8546, 0.1718], ["O", 0.3237, 0.3046, 0.729], ["O", 0.0947, 0.1264, 0.1479], ["O", 0.1448, 0.6393, 0.0591], ["O", 0.0687, 0.8657, 0.9225], ["Y", 0.8963, 0.2276, 0.8717], ["O", 0.0823, 0.911, 0.647], ["O", 0.8116, 0.8022, 0.14], ["O", 0.2203, 0.2919, 0.4535], ["O", 0.9618, 0.4462, 0.2877], ["Y", 0.9557, 0.9539, 0.7801], ["O", 0.1667, 0.6657, 0.3776], ["Y", 0.3217, 0.7477, 0.5357], ["O", 0.6466, 0.9908, 0.4323], ["B", 0.4917, 0.232, 0.1295], ["O", 0.781, 0.4836, 0.6101], ["Y", 0.3941, 0.2981, 0.5379], ["O", 0.5798, 0.1779, 0.1963], ["Y", 0.4863, 0.5688, 0.4046], ["Y", 0.6184, 0.1913, 0.4081], ["O", 0.9674, 0.2872, 0.0801], ["O", 0.9439, 0.8766, 0.391], ["O", 0.7268, 0.265, 0.9968], ["O", 0.6041, 0.3828, 0.8567], ["O", 0.1359, 0.2473, 0.972], ["Y", 0.6891, 0.0639, 0.0614], ["O", 0.8126, 0.0413, 0.9014], ["Y", 0.9512, 0.5279, 0.6938], ["Y", 0.2565, 0.1982, 0.2861], ["Y", 0.6362, 0.7306, 0.1419], ["O", 0.6563, 0.6443, 0.3404], ["O", 0.904, 0.4267, 0.8657], ["Y", 0.0792, 0.9806, 0.3156], ["O", 0.1931, 0.3951, 0.2165], ["O", 0.377, 0.2059, 0.1301], ["O", 0.7787, 0.227, 0.7166], ["O", 0.9168, 0.7353, 0.7193], ["Y", 0.3847, 0.9932, 0.7182], ["Y", 0.0945, 0.2133, 0.5881], ["Y", 0.7778, 0.9161, 0.3065], ["O", 0.375, 0.5921, 0.8449], ["O", 0.7066, 0.7188, 0.719], ["Y", 0.0368, 0.751, 0.515], ["O", 0.2881, 0.4223, 0.0292], ["O", 0.3394, 0.815, 0.7418], ["Y", 0.7918, 0.4989, 0.4144], ["O", 0.1143, 0.5431, 0.8331], ["O", 0.5583, 0.1871, 0.6126], ["O", 0.5114, 0.8278, 0.9707], ["O", 0.381, 0.4884, 0.2161], ["O", 0.9557, 0.583, 0.4877], ["Y", 0.5244, 0.7208, 0.7981], ["Y", 0.6567, 0.3615, 0.6612], ["Y", 0.2023, 0.7236, 0.8496], ["O", 0.4009, 0.753, 0.3455], ["O", 0.3274, 0.502, 0.5175], ["O", 0.4307, 0.9164, 0.5253], ["O", 0.6024, 0.918, 0.193], ["B", 0.8918, 0.4884, 0.1904], ["Y", 0.9008, 0.2407, 0.2759], ["Y", 0.2547, 0.7186, 0.2098], ["Y", 0.9838, 0.7548, 0.0701], ["O", 0.6263, 0.6054, 0.9791], ["O", 0.7785, 0.2952, 0.4069], ["O", 0.8201, 0.077, 0.2144], ["O", 0.5171, 0.3158, 0.0355], ["O", 0.0117, 0.1331, 0.7526], ["O", 0.0348, 0.1552, 0.3993], ["O", 0.5023, 0.6756, 0.5853], ["O", 0.185, 0.896, 0.4708], ["O", 0.7772, 0.4572, 0.1902], ["Y", 0.4584, 0.5137, 0.0096], ["B", 0.1644, 0.9588, 0.5768], ["B", 0.4203, 0.785, 0.029], ["Y", 0.758, 0.4624, 0.9825], ["O", 0.4227, 0.1635, 0.3876], ["O", 0.3062, 0.0595, 0.8924], ["O", 0.5613, 0.9167, 0.7356], ["O", 0.2231, 0.0593, 0.6038], ["O", 0.9254, 0.5552, 0.0906], ["O", 0.3061, 0.8242, 0.0183], ["Y", 0.6066, 0.8391, 0.56], ["B", 0.8039, 0.7807, 0.7045], ["O", 0.5715, 0.1612, 0.8975], ["B", 0.6105, 0.2771, 0.9373], ["Y", 0.6743, 0.0721, 0.741], ["Y", 0.1306, 0.4795, 0.4162], ["Y", 0.3329, 0.2401, 0.9205], ["O", 0.4371, 0.6873, 0.1086], ["O", 0.5557, 0.3918, 0.4715], ["O", 0.0854, 0.4068, 0.6135], ["O", 0.1748, 0.6697, 0.6448]]}, "run_times": ["r²SCAN and HSE06 on the channel's crystal in our DFT code (4 atoms): 11 s on 16 vCPUs (Intel Xeon).", "melt, quench and vibrations of the glass with PET-MAD, 6 runs (100 atoms): 907 to 968 s each on 4 vCPUs (Intel Xeon).", "r²SCAN relaxation of the glass in our DFT code, 6 runs (100 atoms): 92 to 464 s each on 16 vCPUs (AMD EPYC, Intel Xeon).", "levels of the glass in our DFT code, once with HSE06 and twice with dielectric-dependent PBE0, 6 runs (100 atoms): 196 to 310 s each on 16 vCPUs (AMD EPYC, Intel Xeon).", "melt and quench of the insulator on the channel with PET-MAD, 10 runs (287 atoms): 517 to 1,696 s each on 16 vCPUs (AMD EPYC, Intel Xeon).", "r²SCAN relaxation of the stack in our DFT code, 10 runs (377 atoms): 477 to 1,384 s each on 16 vCPUs (Intel Xeon)."]}